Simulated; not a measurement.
{"material": "amorphous Ta₆₀Si₂₀N₂₀", "nominal_atomic_percent": {"N": 20, "Si": 20, "Ta": 60}, "how_its_cells_were_made": "The learned potential PET-MAD-S 1.6 cooled 6 melts of about 100 atoms (starting temperature 4300 to 4400 K) at 94 to 98 K/ps, with its pressure corrected to DFT's, to 45% of their starting temperature, and then to 300 K in a few ps. VASP, in r²SCAN at one k-point, without spin, then relaxed each glass's atoms and volume at 0 K. Springs keep nitrogen atoms from pairing while a cell is hot, so a real melt might lose that nitrogen as gas. So fast a quench leaves more disorder than a real glass has, and the composition may really crystallise or unmix. A quench can leave far fewer Si–N bonds than a sputtered film has.", "cell": "Number 5 of 6. One cell's values scatter about the glass's.", "atoms_in_the_cell": {"N": 20, "Si": 20, "Ta": 60}, "structure": {"method": "A learned potential's quench, relaxed in r²SCAN by VASP.", "cubic_cell_side_angstrom": 11.445, "positions_angstrom": {"N": [[11.14, 1.18, 11.19], [9.8, 4.58, 5.96], [7.6, 1.08, 3.27], [6.36, 10.85, 4.84], [8.21, 1.88, 10.75], [4.3, 3.66, 4.42], [5.74, 6.11, 1.45], [6.92, 4.53, 5.29], [0.22, 0.15, 7.08], [1.76, 4.28, 4.17], [2.65, 0.03, 0.88], [0.35, 7.33, 0.37], [9.87, 0.46, 4.91], [0.5, 0.87, 2.64], [3.06, 1.82, 10.49], [9.9, 7.18, 9.33], [3.73, 5.87, 3.26], [3.66, 1.99, 6.83], [2.46, 7.89, 2.35], [0.69, 9.73, 4.18]], "Si": [[9.13, 10.19, 9.3], [6.77, 7.78, 4.19], [1.13, 4.14, 0.67], [6.0, 10.81, 1.21], [8.7, 8.08, 6.17], [6.67, 1.81, 7.72], [0.42, 4.63, 8.19], [7.24, 5.4, 8.67], [2.09, 9.33, 8.23], [4.07, 7.63, 6.74], [8.32, 6.96, 0.14], [5.31, 10.86, 10.36], [4.35, 10.46, 7.96], [9.86, 3.89, 9.17], [9.57, 3.65, 2.61], [9.83, 10.04, 1.78], [10.8, 7.03, 4.04], [3.26, 6.33, 10.19], [2.86, 10.41, 5.03], [5.46, 3.56, 1.12]], "Ta": [[3.31, 9.46, 1.34], [8.7, 5.62, 4.5], [6.09, 8.12, 1.74], [10.04, 3.07, 0.13], [0.11, 11.01, 9.23], [6.44, 6.3, 6.31], [11.39, 2.17, 7.47], [2.26, 0.39, 7.23], [9.63, 6.02, 7.52], [4.81, 10.44, 3.49], [1.69, 8.39, 10.64], [3.73, 6.53, 1.21], [4.63, 8.39, 9.38], [4.57, 5.33, 8.2], [8.19, 3.69, 7.0], [0.49, 8.57, 2.18], [9.76, 10.73, 6.91], [1.3, 8.16, 5.44], [7.64, 4.94, 1.51], [4.92, 0.47, 5.99], [9.83, 0.97, 2.8], [6.25, 9.27, 6.24], [1.08, 2.22, 10.02], [7.31, 9.34, 11.06], [3.22, 3.86, 2.45], [10.1, 2.65, 5.1], [7.57, 10.46, 3.17], [3.92, 7.91, 4.04], [7.83, 0.75, 5.57], [8.83, 7.87, 2.5], [5.33, 3.37, 6.23], [7.95, 7.9, 8.82], [7.55, 3.05, 3.98], [0.35, 4.99, 5.58], [11.34, 6.04, 10.22], [1.89, 6.69, 7.99], [1.62, 6.13, 3.19], [2.47, 2.57, 5.14], [5.69, 5.31, 3.53], [6.67, 3.24, 10.19], [0.53, 2.96, 2.96], [2.78, 11.11, 10.21], [0.58, 0.34, 4.89], [5.08, 2.02, 3.4], [11.0, 8.43, 8.03], [4.42, 1.67, 8.86], [4.36, 1.26, 0.64], [6.87, 10.84, 8.4], [7.52, 1.92, 1.27], [2.6, 3.56, 7.7], [10.22, 8.63, 11.05], [10.13, 9.64, 4.4], [10.6, 5.91, 1.51], [2.6, 0.76, 2.87], [3.56, 3.82, 10.83], [3.34, 5.42, 5.43], [8.94, 1.46, 8.76], [6.0, 6.16, 10.76], [9.31, 0.22, 11.32], [0.63, 11.06, 0.83]]}}, "density": {"method": "The volume that VASP's r²SCAN gave after the learned potential's quench.", "known_error": "Against 31 measured amorphous metals it was 3% high on average, and its root-mean-square error in a change was 9%.", "g_per_cm3": 13.0}, "resistivity": {"method": "Calculated by the Kubo–Greenwood formula, in r²SCAN without spin, by our plane-wave PAW DFT code, at 500 eV on a shifted 3×3×3 mesh. The formula's delta function is broadened to a half-width of 0.1 eV at 1/e of its height. The conductivity is averaged over the axes. The structure is VASP's relaxed one, with no thermal motion, so the temperature enters only by the Fermi function. Spin–orbit coupling, localisation beyond the cell, and a real sample's impurities, voids and surfaces are left out.", "known_error": "It narrowly missed our bar on 93 measured amorphous metals with under 40% of Mn, Fe and Co. It was about 10% low on average, and the root-mean-square error of the logarithm was 26% (32% among films), against 53% for one constant. By a split made afterwards, the 71 that are based on transition metals give 21% against 28%, with 83% of clearly different pairs in the right order, where our bar is 85%. All ten that measure over 300 µΩ cm came out at 0.4 to 0.7 of that. Only one of the 93 held nitrogen, and none was a boride or phosphide of an early transition metal.", "cautions": ["Some of these results are doubtful; see the notes after them."], "at_300_k_microohm_cm": 221.0, "at_other_broadenings_microohm_cm": {"0.05 eV": 233.0, "0.2 eV": 209.0, "0.4 eV": 198.0}, "notes_on_the_results": {"cautions": ["In this cell, the program found no broadening at which the conductivity is level at 300 K.", "The ten checked alloys that were calculated at over 200 µΩ cm came out at 0.5 to 1.4 of their measured values, and mostly too low."]}}, "density_of_states": {"method": "Our sums over the same levels, in r²SCAN without spin, by our plane-wave PAW DFT code, each broadened by exp(−x²/s²) with s = 0.15 eV, and counting both spins.", "known_error": "It wasn't checked against measurements. A measured Sommerfeld coefficient is larger than the bare one, by the electrons' coupling to vibrations and spins.", "at_the_fermi_level_per_ev_and_atom": 0.44}, "run_times": ["r²SCAN ground state and Kubo–Greenwood sums in our DFT code (100 atoms): 181 s on 16 vCPUs (AMD EPYC)."]}